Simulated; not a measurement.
{"formula": "Y2AgAl8", "space_group": "P4/mmm", "property": "electric field gradients and quadrupole couplings", "method": {"name": "r²SCAN", "program": "dft", "known_error": "In our tests on 74 crystals, 83 quadrupole couplings of various elements lay typically 10% from the measured ones, and within 25% four times in five, though small ones can be far off."}, "notes": ["The gradients are for atoms at rest. Vzz is the tensor's principal value of largest size. A coupling is the size of eQVzz/h, for the isotope's tabulated quadrupole moment Q (Stone, IAEA, INDC(NDS)-0833, 2021). A site's number counts its element's sites in the structure's order."], "caution": "Some of these results are doubtful; see the notes after them.", "structure": {"cell": {"a": 4.325, "c": 11.185}, "sites": [["Y", "2g", 0, 0, 0.3145], ["Ag", "1a", 0, 0, 0], ["Al", "2e", 0, 0.5, 0.5], ["Al", "2h", 0.5, 0.5, 0.3065], ["Al", "4i", 0, 0.5, 0.131]], "relaxed_in": "r²SCAN", "starting_structure": "a calculated one from the Alexandria database"}, "values": {"sites": {"Y": {"Vzz_1e21_V_per_m2": -0.04, "asymmetry": 0.0}, "Ag": {"Vzz_1e21_V_per_m2": 1.68, "asymmetry": 0.0}, "Al1": {"Vzz_1e21_V_per_m2": 2.51, "asymmetry": 0.04, "Vzz_axis": "at right angles to c", "isotope": "27Al", "quadrupole_coupling_size_MHz": 8.88, "highest_NQR_line_MHz": 2.66}, "Al2": {"Vzz_1e21_V_per_m2": 1.71, "asymmetry": 0.0, "Vzz_axis": "along c", "isotope": "27Al", "quadrupole_coupling_size_MHz": 6.07, "highest_NQR_line_MHz": 1.82}, "Al3": {"Vzz_1e21_V_per_m2": 2.36, "asymmetry": 0.2, "Vzz_axis": "at right angles to c", "isotope": "27Al", "quadrupole_coupling_size_MHz": 8.36, "highest_NQR_line_MHz": 2.49}}}, "ground_state": {"method": "r²SCAN", "program": "dft", "energy_above_hull_meV_per_atom": 72, "magnetic_order": "none"}, "notes_on_the_results": {"notes": ["By Löwdin's projections, Al1's p orbital along the axis of Vzz holds 0.59 electrons, and the two across it 0.75 each on average; Al2's p orbital along the axis of Vzz holds 0.64 electrons, and the two across it 0.75 each on average; Al3's p orbital along the axis of Vzz holds 0.61 electrons, and the two across it 0.79 each on average. These counts move charge from anions to cations, so they compare only between sites with like neighbours, and to about 0.03 electron. In our tests an imbalance of under 0.2 electron followed the gradient poorly.", "At Y and Ag, a coarser mesh of k-points may change the gradient by up to a quarter, or by 0.04 × 10²¹ V/m² where it is small."]}, "run_times": {"this_property": ["r²SCAN single point with electric field gradients (11 atoms, 968 k-points): 6 s on 16 vCPUs (AMD EPYC).", "r²SCAN single point with electric field gradients (11 atoms, 384 k-points): 8 s on 4 vCPUs (AMD EPYC).", "r²SCAN single point (11 atoms, 384 k-points): 14 s on 4 vCPUs (AMD EPYC).", "Together these used 3.1 vCPU-minutes."]}}